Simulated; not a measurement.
{"material": "amorphous Ge₁₀Te₆₀Se₃₀", "nominal_atomic_percent": {"Ge": 10.0, "Se": 30.0, "Te": 60.0}, "how_its_cells_were_made": "A learned potential (a NEP) cooled 6 melts of about 100 atoms (starting temperature 1200 K) at 0.7 K/ps, under 0.3 GPa, and another, PET-MAD, annealed them. VASP, in r²SCAN+rVV10 without spin, then relaxed each glass's atoms and volume at 0 K. The melts were cooled under a load, which was chosen to bring six trial glasses near their measured densities. So fast a quench leaves more disorder than a real glass has, and the composition may really crystallise or unmix.", "cells": 6, "density": {"method": "The volume that VASP's r²SCAN+rVV10 gave after the learned potential's quench.", "known_error": "It was about 4% under the measured density in 32 chalcogenide glasses and films.", "g_per_cm3": 5.18}, "thermal_conductivity": {"method": "Calculated by the harmonic theory of Allen and Feldman, in r²SCAN+rVV10 without spin, by our plane-wave PAW DFT code. That relaxed each cell's atoms again at its volume, to 0.003 eV/Å, and found its force constants by perturbation theory, at 300 eV and Γ. They were interpolated to 4×4×4 wavevectors, with the long-ranged forces of the Born charges. Those forces are left out in cells 1, 2, 3 and 6, where the filled and empty levels at that k-point, which may be a defect's, lie within 0.5 eV, and the levels there are smeared by 0.05 eV. A mode's diffusivity sums its couplings to the others by the heat flux, and we gave that sum's delta function a Gaussian's standard deviation of 0.28 to 0.29 meV, which is four spacings of the lower half of the modes. The modes have Bose–Einstein statistics, and the structure is frozen at every temperature. Anharmonicity, the long free paths of sound waves, any electrons' heat and a film's interfaces are left out.", "known_error": "It usually reads low, and it failed its check on changes. For about 35 chalcogenide glasses and films at room temperature, it gave a median of about 0.75 of the measured value, and 0.6 to 1.15 for eight in ten. Most bulk selenides read about 0.7, as did Ge₂Sb₂Te₅, the best-measured film, while one laboratory's films and two Te-rich glasses mostly read high. It followed the changes among bulk Ge–Ga–Se glasses, but among like tellurides it did worse than assuming none. Other temperatures are unchecked, and many such glasses soften or crystallise below 600 K.", "numerical_tests": "In tests on about ten chalcogenide cells, another k-point moved the value at 300 K by up to 4%, and the recommended 500 eV by about 1% at most. Leaving out the Born charges' forces lowered it by 2 to 6%. VASP's force constants, with our own sum, gave 7% more in one cell. Twice the atoms moved GeSe₂'s by −1 ± 3%.", "cautions": ["Some of these results are doubtful; see the notes after them."], "at_300_k_w_per_m_k": 0.131, "its_standard_error_over_the_cells": 0.003, "by_cell_at_300_k_w_per_m_k": {"1": 0.14, "2": 0.132, "3": 0.119, "4": 0.132, "5": 0.132, "6": 0.131}, "thermal_diffusivity_at_300_k_mm2_per_s": 0.113, "by_temperature_w_per_m_k": {"100 K": 0.124, "150 K": 0.128, "200 K": 0.13, "250 K": 0.131, "300 K": 0.131, "400 K": 0.132, "500 K": 0.132, "600 K": 0.132}, "notes_on_the_results": {"cautions": ["In cells 2, 5 and 6, some interpolated modes away from Γ are imaginary, and are left out."]}}, "minimum_thermal_conductivity": {"method": "Cahill and Pohl's formula, for comparison, with the speeds of sound from Voigt's averages of VASP's r²SCAN+rVV10 elastic constants. For those a learned potential proposed how the ions follow a strain.", "known_error": "It reads high. For about 35 chalcogenides, the value at 300 K was a median 1.3 times the measured one, and 1.1 to 2.1 for eight in ten. Such cells' Young's moduli average about 14% under the measured ones, so the speeds are probably a little low.", "longitudinal_and_transverse_speeds_km_per_s": [2.14, 1.15], "at_300_k_w_per_m_k": 0.23, "at_high_temperature_w_per_m_k": 0.23}, "thermodynamics": {"method": "Our harmonic sums over the same r²SCAN+rVV10 modes of our DFT code, at constant volume.", "known_error": "They weren't checked against measurements. They leave out anharmonicity, expansion, the glass transition and the configurational entropy.", "heat_capacity_j_per_g_k": {"100 K": 0.183, "150 K": 0.206, "200 K": 0.216, "250 K": 0.221, "300 K": 0.224, "400 K": 0.228, "500 K": 0.229, "600 K": 0.23}, "vibrational_entropy_at_300_k_j_per_k_and_mole_of_atoms": 48.0, "zero_point_energy_mev_per_atom": 20.3}, "vibrations": {"method": "Our sums over the same harmonic r²SCAN+rVV10 modes and Allen–Feldman diffusivities of our DFT code, with the cells pooled. A participation ratio is 1 where all atoms share a mode's energy equally.", "known_error": "They weren't checked against measurements. In four cells of various glasses, VASP's wavenumbers agreed within about 5 cm⁻¹ (root mean square). So small a cell describes the lowest band poorly, and overstates a localised mode's participation ratio.", "columns": ["per cent of the modes", "their mean diffusivity in mm²/s", "per cent of the conductivity at 300 K", "their mean participation ratio at Γ", "per cent of the infrared intensity at Γ, by the Born charges of cells 4 and 5"], "by_wavenumber_per_cm": {"0 to 20": [4.2, 0.404, 15.6, 0.41, 1.2], "20 to 40": [13.1, 0.254, 30.3, 0.46, 3.9], "40 to 60": [14.9, 0.173, 23.5, 0.45, 6.2], "60 to 80": [14.3, 0.122, 15.9, 0.42, 8.5], "80 to 100": [10.7, 0.077, 7.5, 0.32, 10.6], "100 to 120": [6.1, 0.042, 2.3, 0.19, 10.6], "120 to 140": [4.6, 0.024, 1.0, 0.11, 6.8], "140 to 160": [6.3, 0.025, 1.4, 0.14, 10.0], "160 to 180": [7.9, 0.021, 1.5, 0.14, 6.7], "180 to 200": [4.3, 0.009, 0.3, 0.07, 3.8], "200 to 220": [2.9, 0.004, 0.1, 0.04, 2.5], "220 to 240": [2.4, 0.005, 0.1, 0.05, 6.2], "240 to 260": [2.6, 0.014, 0.3, 0.08, 9.9], "260 to 280": [2.7, 0.008, 0.2, 0.07, 6.6], "280 to 300": [1.9, 0.007, 0.1, 0.06, 3.8], "300 to 320": [0.8, 0.003, 0.0, 0.05, 2.8]}}, "run_times": ["r²SCAN+rVV10 relaxation, perturbation theory and Allen–Feldman sums in our DFT code, 4 runs (100 atoms): 2,926 to 4,246 s each on 16 vCPUs (AMD EPYC, Intel Xeon).", "r²SCAN+rVV10 relaxation, perturbation theory with a field and Allen–Feldman sums in our DFT code, 2 runs (100 atoms): 3,244 to 3,338 s each on 16 vCPUs (AMD EPYC)."]}